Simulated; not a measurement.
{"formula": "Cs2K2TeO5", "space_group": "P4_2/mnm", "property": "band gap", "method": {"name": "HSE06, without phonons or spin–orbit coupling, but for the values that name the coupling", "program": "dft", "known_error": "In our tests on 150 semiconductors to which it gave 1 to 4 eV, HSE06 missed the measured gap by 0.3 eV on average, and was up to about 1 eV too narrow in ionic ones."}, "notes": ["The change that spin–orbit coupling makes to the gap is from HSE06 made self-consistent with it."], "structure": {"cell": {"a": 9.178, "c": 9.624}, "sites": [["Cs", "4d", 0, 0.5, 0.25], ["Cs", "4f", 0.165, 0.165, 0], ["K", "8j", 0.3754, 0.3754, 0.2168], ["Te", "4g", 0.3098, 0.6902, 0], ["O", "4g", 0.1655, 0.8345, 0], ["O", "8i", 0.2314, 0.4992, 0], ["O", "8j", 0.1778, 0.1778, 0.3001]], "relaxed_in": "r²SCAN", "starting_structure": "a measured one from the Crystallography Open Database"}, "values": {"band_gap_eV": 3.95, "gap_type": "indirect, but nearly direct", "valence_top_at": "Z", "conduction_bottom_at": "Γ", "least_direct_gap_eV": 3.98, "least_direct_gap_at": "Γ", "band_gap_with_spin_orbit_eV": 3.95, "least_direct_gap_with_spin_orbit_eV": 3.98}, "ground_state": {"method": "r²SCAN", "program": "dft", "energy_above_hull_meV_per_atom": 0, "band_gap_eV": 2.87, "band_gap_with_spin_orbit_eV": 2.87, "magnetic_order": "none"}, "run_times": {"this_property": ["HSE06 single point with band energies (40 atoms, 3×3×3 k-mesh, bands at 5 k-points): 51 s on 32 vCPUs (AMD EPYC).", "HSE06 single point with band energies (40 atoms, 4 k-points, bands at 1 k-point): 21 s on 16 vCPUs (AMD EPYC).", "HSE06+SOC single point with band energies (40 atoms, 4 k-points, bands at 1 k-point): 60 s on 32 vCPUs (AMD EPYC).", "Together these used 65 vCPU-minutes."]}}